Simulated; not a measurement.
{"series": "A free film of tetragonal (P4₂/nmc) Hf0.5Zr0.5O2 with (110) faces, 6 layers of cations thick, at its crystal's own lattice, bare", "what_changes": "the cell, in which a larger one allows more reconstructions", "about": "These values are gathered from the members' own records, and the series may have further members that aren't given here. A pair of members is compared in the methods that have both. The methods disagree on it if two put it in opposite orders, each by more than any stated margin, and it's otherwise too close to tell if one is within that margin. Signs are counted likewise. A percentage is null where the mean size is within the margin. Agreement between methods doesn't show that they're right.", "quantities": [{"quantity": "the mean surface energy of its two faces, in J/m²", "methods_and_checks": ["Single points, in VASP unless another code is named, on r²SCAN+rVV10 structures that the learned potential PET-MAD searched, at 0 K with static nuclei. One-shot HSE06 is HSE06's energy and levels on r²SCAN+rVV10's orbitals, without self-consistency. r²SCAN+rVV10's bare surface energies, as means over Wulff shapes, against 17 measured on oxides, nearly all by calorimetry on powders: 28% off on average (our mark is 25%), and 7 are too large in size; the changes between them are 79% off (mark 50%), and 37 of 49 go the right way. This missed our marks. The measurements disagree too: monoclinic ZrO2 has 3.45 J/m² by its heat of solution (Radha et al., 2009), and 1.93 by that of adsorbing water (Drazin and Castro, 2015). r²SCAN+rVV10's shifts of the outer atoms, against 18 from diffraction on TiO2, Al2O3, MgO and ZnO: 64% off on average (our mark is 40%), and 12 are too large in size; 16 of 18 have the right sign. This missed our marks. A search with twice the effort, from another seed, found a lower form, by over 0.02 J/m², in 0 of 40 bare films that keep their phase. The largest gain was 0.00 J/m², or 0% of their mean surface energy. The records give the forms so found, but a film with no such start may have missed as much."], "members": [{"member": "1×1", "note": "A film that we count as having left this phase is 0.64 J/m² lower in r²SCAN+rVV10. Any faces with which it leaves its phase are passed over, so its faces needn't be those that it has at other thicknesses.", "r²SCAN+rVV10": 2.193, "r²SCAN": 1.92, "PBEsol": 1.862, "LDA": 2.189, "one-shot HSE06": 1.813, "HSE06": 1.811}, {"member": "1×2", "note": "It keeps its phase only while its symmetry is held. It isn't the lowest form, as in the face's smallest cell a film that we count as having left this phase lies 0.55 J/m² lower in r²SCAN+rVV10.", "r²SCAN+rVV10": 2.106, "r²SCAN": 1.837, "PBEsol": 1.735, "LDA": 2.014, "one-shot HSE06": 1.692, "HSE06": 1.69}, {"member": "2×1", "note": "It keeps its phase only while its symmetry is held.", "r²SCAN+rVV10": 2.192, "r²SCAN": 1.919, "PBEsol": 1.863, "LDA": 2.19, "one-shot HSE06": 1.809, "HSE06": 1.808}], "agreement": {"margin": 0.02, "all methods": {"on_each_member's_sign": {"agree": 3, "disagree": 0}, "on_each_pair's_order": {"agree": 2, "disagree": 0, "too_close_to_tell": 1}}, "r²SCAN against r²SCAN+rVV10": {"on_each_member's_sign": {"agree": 3, "disagree": 0}, "on_each_pair's_order": {"agree": 2, "disagree": 0, "too_close_to_tell": 1}, "mean_difference": -0.272, "mean_absolute_difference_as_percent_of_the_mean_size": 12.6, "mean_absolute_difference_in_changes_between_members_as_percent_of_their_mean_size": 4.6}, "PBEsol against r²SCAN+rVV10": {"on_each_member's_sign": {"agree": 3, "disagree": 0}, "on_each_pair's_order": {"agree": 2, "disagree": 0, "too_close_to_tell": 1}, "mean_difference": -0.344, "mean_absolute_difference_as_percent_of_the_mean_size": 15.9, "mean_absolute_difference_in_changes_between_members_as_percent_of_their_mean_size": 48.3}, "LDA against r²SCAN+rVV10": {"on_each_member's_sign": {"agree": 3, "disagree": 0}, "on_each_pair's_order": {"agree": 2, "disagree": 0, "too_close_to_tell": 1}, "mean_difference": -0.0327, "mean_absolute_difference_as_percent_of_the_mean_size": 1.5, "mean_absolute_difference_in_changes_between_members_as_percent_of_their_mean_size": 103.4}, "one-shot HSE06 against r²SCAN+rVV10": {"on_each_member's_sign": {"agree": 3, "disagree": 0}, "on_each_pair's_order": {"agree": 2, "disagree": 0, "too_close_to_tell": 1}, "mean_difference": -0.392, "mean_absolute_difference_as_percent_of_the_mean_size": 18.1, "mean_absolute_difference_in_changes_between_members_as_percent_of_their_mean_size": 39.1}, "HSE06 against r²SCAN+rVV10": {"on_each_member's_sign": {"agree": 3, "disagree": 0}, "on_each_pair's_order": {"agree": 2, "disagree": 0, "too_close_to_tell": 1}, "mean_difference": -0.394, "mean_absolute_difference_as_percent_of_the_mean_size": 18.2, "mean_absolute_difference_in_changes_between_members_as_percent_of_their_mean_size": 39.1}}}, {"quantity": "the film's energy over the compound's usual crystal, in meV per cation", "methods_and_checks": ["Single points, in VASP unless another code is named, on r²SCAN+rVV10 structures that the learned potential PET-MAD searched, at 0 K with static nuclei. One-shot HSE06 is HSE06's energy and levels on r²SCAN+rVV10's orbitals, without self-consistency. r²SCAN+rVV10's bare surface energies, as means over Wulff shapes, against 17 measured on oxides, nearly all by calorimetry on powders: 28% off on average (our mark is 25%), and 7 are too large in size; the changes between them are 79% off (mark 50%), and 37 of 49 go the right way. This missed our marks. The measurements disagree too: monoclinic ZrO2 has 3.45 J/m² by its heat of solution (Radha et al., 2009), and 1.93 by that of adsorbing water (Drazin and Castro, 2015). r²SCAN+rVV10's shifts of the outer atoms, against 18 from diffraction on TiO2, Al2O3, MgO and ZnO: 64% off on average (our mark is 40%), and 12 are too large in size; 16 of 18 have the right sign. This missed our marks. A search with twice the effort, from another seed, found a lower form, by over 0.02 J/m², in 0 of 40 bare films that keep their phase. The largest gain was 0.00 J/m², or 0% of their mean surface energy. The records give the forms so found, but a film with no such start may have missed as much."], "members": [{"member": "1×1", "note": "A film that we count as having left this phase is 0.64 J/m² lower in r²SCAN+rVV10. Any faces with which it leaves its phase are passed over, so its faces needn't be those that it has at other thicknesses.", "r²SCAN+rVV10": 693.1, "r²SCAN": 637.9, "PBEsol": 614.8, "LDA": 681.8, "one-shot HSE06": 620.5, "HSE06": 618.8}, {"member": "1×2", "note": "It keeps its phase only while its symmetry is held. It isn't the lowest form, as in the face's smallest cell a film that we count as having left this phase lies 0.55 J/m² lower in r²SCAN+rVV10.", "r²SCAN+rVV10": 669.3, "r²SCAN": 615.2, "PBEsol": 580.1, "LDA": 634.1, "one-shot HSE06": 587.6, "HSE06": 585.8}, {"member": "2×1", "note": "It keeps its phase only while its symmetry is held.", "r²SCAN+rVV10": 693.0, "r²SCAN": 637.7, "PBEsol": 614.8, "LDA": 682.3, "one-shot HSE06": 619.6, "HSE06": 618.0}], "agreement": {"margin": 3.0, "all methods": {"on_each_member's_sign": {"agree": 3, "disagree": 0}, "on_each_pair's_order": {"agree": 2, "disagree": 0, "too_close_to_tell": 1}}, "r²SCAN against r²SCAN+rVV10": {"on_each_member's_sign": {"agree": 3, "disagree": 0}, "on_each_pair's_order": {"agree": 2, "disagree": 0, "too_close_to_tell": 1}, "mean_difference": -54.9, "mean_absolute_difference_as_percent_of_the_mean_size": 8.0, "mean_absolute_difference_in_changes_between_members_as_percent_of_their_mean_size": 5.0}, "PBEsol against r²SCAN+rVV10": {"on_each_member's_sign": {"agree": 3, "disagree": 0}, "on_each_pair's_order": {"agree": 2, "disagree": 0, "too_close_to_tell": 1}, "mean_difference": -81.9, "mean_absolute_difference_as_percent_of_the_mean_size": 12.0, "mean_absolute_difference_in_changes_between_members_as_percent_of_their_mean_size": 46.2}, "LDA against r²SCAN+rVV10": {"on_each_member's_sign": {"agree": 3, "disagree": 0}, "on_each_pair's_order": {"agree": 2, "disagree": 0, "too_close_to_tell": 1}, "mean_difference": -19.1, "mean_absolute_difference_as_percent_of_the_mean_size": 2.8, "mean_absolute_difference_in_changes_between_members_as_percent_of_their_mean_size": 102.9}, "one-shot HSE06 against r²SCAN+rVV10": {"on_each_member's_sign": {"agree": 3, "disagree": 0}, "on_each_pair's_order": {"agree": 2, "disagree": 0, "too_close_to_tell": 1}, "mean_difference": -75.9, "mean_absolute_difference_as_percent_of_the_mean_size": 11.1, "mean_absolute_difference_in_changes_between_members_as_percent_of_their_mean_size": 38.2}, "HSE06 against r²SCAN+rVV10": {"on_each_member's_sign": {"agree": 3, "disagree": 0}, "on_each_pair's_order": {"agree": 2, "disagree": 0, "too_close_to_tell": 1}, "mean_difference": -77.6, "mean_absolute_difference_as_percent_of_the_mean_size": 11.3, "mean_absolute_difference_in_changes_between_members_as_percent_of_their_mean_size": 38.7}}}, {"quantity": "the film's gap, in eV", "methods_and_checks": ["Single points, in VASP unless another code is named, on r²SCAN+rVV10 structures that the learned potential PET-MAD searched, at 0 K with static nuclei. One-shot HSE06 is HSE06's energy and levels on r²SCAN+rVV10's orbitals, without self-consistency. The crystals' ionisation energies in HSE06, one-shot or self-consistent, against 9 from photoemission on oxides and GaN: 7% off on average (our mark is 10%), and 3 are too large in size; the changes between them are 71% off (mark 50%), and 24 of 27 go the right way. This missed our marks. A search with twice the effort, from another seed, found a lower form, by over 0.02 J/m², in 0 of 40 bare films that keep their phase. The largest gain was 0.00 J/m², or 0% of their mean surface energy. The records give the forms so found, but a film with no such start may have missed as much. One-shot gaps are wider than self-consistent ones by 10% in TiO2, 32% in CeO2, and within 5% of them in our other compounds that had both."], "members": [{"member": "1×1", "note": "A film that we count as having left this phase is 0.64 J/m² lower in r²SCAN+rVV10. Any faces with which it leaves its phase are passed over, so its faces needn't be those that it has at other thicknesses.", "r²SCAN+rVV10": 3.77, "one-shot HSE06": 5.01, "HSE06": 4.89}, {"member": "1×2", "note": "It keeps its phase only while its symmetry is held. It isn't the lowest form, as in the face's smallest cell a film that we count as having left this phase lies 0.55 J/m² lower in r²SCAN+rVV10.", "r²SCAN+rVV10": 4.12, "one-shot HSE06": 5.35, "HSE06": 5.23}, {"member": "2×1", "note": "It keeps its phase only while its symmetry is held.", "r²SCAN+rVV10": 3.78, "one-shot HSE06": 5.02, "HSE06": 4.9}], "agreement": {"margin": 0.05, "all methods": {"on_each_member's_sign": {"agree": 3, "disagree": 0}, "on_each_pair's_order": {"agree": 2, "disagree": 0, "too_close_to_tell": 1}}, "one-shot HSE06 against r²SCAN+rVV10": {"on_each_member's_sign": {"agree": 3, "disagree": 0}, "on_each_pair's_order": {"agree": 2, "disagree": 0, "too_close_to_tell": 1}, "mean_difference": 1.24, "mean_absolute_difference_as_percent_of_the_mean_size": 31.8, "mean_absolute_difference_in_changes_between_members_as_percent_of_their_mean_size": 2.9}, "HSE06 against r²SCAN+rVV10": {"on_each_member's_sign": {"agree": 3, "disagree": 0}, "on_each_pair's_order": {"agree": 2, "disagree": 0, "too_close_to_tell": 1}, "mean_difference": 1.12, "mean_absolute_difference_as_percent_of_the_mean_size": 28.7, "mean_absolute_difference_in_changes_between_members_as_percent_of_their_mean_size": 2.9}}}, {"quantity": "the crystal's ionisation energy through the film's faces, as their mean, in eV", "methods_and_checks": ["Single points, in VASP unless another code is named, on r²SCAN+rVV10 structures that the learned potential PET-MAD searched, at 0 K with static nuclei. One-shot HSE06 is HSE06's energy and levels on r²SCAN+rVV10's orbitals, without self-consistency. The crystals' ionisation energies in HSE06, one-shot or self-consistent, against 9 from photoemission on oxides and GaN: 7% off on average (our mark is 10%), and 3 are too large in size; the changes between them are 71% off (mark 50%), and 24 of 27 go the right way. This missed our marks. A search with twice the effort, from another seed, found a lower form, by over 0.02 J/m², in 0 of 40 bare films that keep their phase. The largest gain was 0.00 J/m², or 0% of their mean surface energy. The records give the forms so found, but a film with no such start may have missed as much. One-shot gaps are wider than self-consistent ones by 10% in TiO2, 32% in CeO2, and within 5% of them in our other compounds that had both."], "members": [{"member": "1×1", "note": "A film that we count as having left this phase is 0.64 J/m² lower in r²SCAN+rVV10. Any faces with which it leaves its phase are passed over, so its faces needn't be those that it has at other thicknesses.", "r²SCAN+rVV10": 8.17, "one-shot HSE06": 8.87, "HSE06": 8.89}, {"member": "1×2", "note": "It keeps its phase only while its symmetry is held. It isn't the lowest form, as in the face's smallest cell a film that we count as having left this phase lies 0.55 J/m² lower in r²SCAN+rVV10.", "r²SCAN+rVV10": 8.5, "one-shot HSE06": 9.21, "HSE06": 9.23}, {"member": "2×1", "note": "It keeps its phase only while its symmetry is held.", "r²SCAN+rVV10": 8.17, "one-shot HSE06": 8.88, "HSE06": 8.89}], "agreement": {"margin": 0.05, "all methods": {"on_each_member's_sign": {"agree": 3, "disagree": 0}, "on_each_pair's_order": {"agree": 2, "disagree": 0, "too_close_to_tell": 1}}, "one-shot HSE06 against r²SCAN+rVV10": {"on_each_member's_sign": {"agree": 3, "disagree": 0}, "on_each_pair's_order": {"agree": 2, "disagree": 0, "too_close_to_tell": 1}, "mean_difference": 0.707, "mean_absolute_difference_as_percent_of_the_mean_size": 8.5, "mean_absolute_difference_in_changes_between_members_as_percent_of_their_mean_size": 3.0}, "HSE06 against r²SCAN+rVV10": {"on_each_member's_sign": {"agree": 3, "disagree": 0}, "on_each_pair's_order": {"agree": 2, "disagree": 0, "too_close_to_tell": 1}, "mean_difference": 0.723, "mean_absolute_difference_as_percent_of_the_mean_size": 8.7, "mean_absolute_difference_in_changes_between_members_as_percent_of_their_mean_size": 3.0}}}, {"quantity": "the mean surface stress, in N/m", "methods_and_checks": ["Single points, in VASP unless another code is named, on r²SCAN+rVV10 structures that the learned potential PET-MAD searched, at 0 K with static nuclei. One-shot HSE06 is HSE06's energy and levels on r²SCAN+rVV10's orbitals, without self-consistency. It hasn't been checked against measurements. A search with twice the effort, from another seed, found a lower form, by over 0.02 J/m², in 0 of 40 bare films that keep their phase. The largest gain was 0.00 J/m², or 0% of their mean surface energy. The records give the forms so found, but a film with no such start may have missed as much."], "members": [{"member": "1×1", "note": "A film that we count as having left this phase is 0.64 J/m² lower in r²SCAN+rVV10. Any faces with which it leaves its phase are passed over, so its faces needn't be those that it has at other thicknesses.", "r²SCAN+rVV10": 5.21}, {"member": "1×2", "note": "It keeps its phase only while its symmetry is held. It isn't the lowest form, as in the face's smallest cell a film that we count as having left this phase lies 0.55 J/m² lower in r²SCAN+rVV10.", "r²SCAN+rVV10": 0.54}, {"member": "2×1", "note": "It keeps its phase only while its symmetry is held.", "r²SCAN+rVV10": 5.23}]}]}